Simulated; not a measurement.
{"formula": "BaAl2O4", "space_group": "P6_322", "property": "Pockels effect", "method": {"name": "r²SCAN perturbation theory for χ⁽²⁾, the Raman tensors, the Born charges and the vibrations at Γ, in a clamped cell at 0 K and at low optical frequency", "program": "The DFT code, with our own scripts for combining those by Veithen, Gonze and Ghosez's formula", "known_error": "The error of these figures isn't known, since our tests against measurement counted no such run."}, "notes": ["The remaining notes are on the crystal's structure and ground state.", "The gap in r²SCAN is typically 20 to 30% too narrow, by our tests."], "caution": "Some of these results are doubtful; see the notes after them.", "structure": {"cell": {"a": 5.204, "c": 8.895}, "sites": [["Ba", "2b", 0, 0, 0.25], ["Al", "4f", "1/3", "2/3", 0.0541], ["O", "2c", "1/3", "2/3", 0.25], ["O", "6g", 0.6464, 0, 0]], "relaxed_in": "r²SCAN", "starting_structure": "a calculated one from the Materials Project"}, "values": {"largest_r_pm_per_V": null, "largest_n3r_pm_per_V": null, "largest_n3r_over_the_permittivity_along_the_field_pm_per_V": null}, "ground_state": {"method": "r²SCAN", "program": "dft", "energy_above_hull_meV_per_atom": 0, "magnetic_order": "none"}, "notes_on_the_results": {"notes": ["This run failed a check, so its figures are only in these notes, as calculated, and aren't given as values. The polar vibrations' springs are so weak, above all that of the one at 62 cm⁻¹, that an error of 0.06 eV/Å² in the force constants could change the result by more than a quarter. That vibration's kinetic energy is 91% O.", "The electrons' response keeps r²SCAN's own gap, which is about 4.5 eV on its k-mesh, though a mesh can miss the band edges. The cell is clamped, as above its acoustic resonances, so the part that a piezoelectric strain adds is left out.", "r in pm/V, with its electrons' and its ions' parts in brackets, and x along a and z along c: r₄₁ = +2.35 (0.00, +2.35), and symmetry gives the rest.", "The largest coefficient for any polarisation of the light and direction of the field is 2.35 pm/V, for light polarised at θ = 45° from z, at any φ, and a field at θ = 90° and at the light's φ plus 90°. The clamped permittivity along that field is 13.0.", "Of that coefficient, taken as positive, the electrons give 0.00 pm/V and the ions +2.35. The ions' largest parts come from the vibrations at 62 cm⁻¹ (+3.28 pm/V, with its kinetic energy 91% on O) and 129 cm⁻¹ (−0.81 pm/V, with 42% on O, 39% on Ba and 19% on Al). An assumed error of 0.06 eV/Å² in the force constants could change the largest r by about 0.83 pm/V.", "The electrons' refractive index n at low frequency is 1.687 for light polarised across c and 1.697 along it. A field E changes the refractive index n by −n³rE/2.", "The product n³r reaches 11.4 pm/V, for about the same light and field as r.", "The ratio of n³r to the clamped permittivity along the field reaches 0.88 pm/V, for about the same light and field as r.", "The remaining notes are on the crystal's structure and ground state.", "The crystal's relaxation began in space group C2 with 14 atoms in the primitive cell, and ended within 0.03 Å of the higher symmetry of space group P6_322."]}, "run_times": {"this_property": ["r²SCAN DFPT Raman tensors and χ⁽²⁾ with their ground state (14 atoms, 18 k-points, 48-point k-mesh for the density and further k-points of its own for the field's response): 38 s on 16 vCPUs (AMD EPYC).", "r²SCAN DFPT Γ-point phonons, permittivity and Born charges with their ground state (14 atoms, 50 k-points, further k-points of its own for the field's response): 41 s on 16 vCPUs (AMD EPYC).", "Together these used 21 vCPU-minutes."]}}